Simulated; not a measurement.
{"formula": "MgPtSi", "space_group": "Pnma", "property": "Seebeck coefficient against doping and temperature", "of": {"carriers": "electrons"}, "method": {"name": "Boltzmann equation at a constant relaxation time, on HSE06's bands with spin–orbit coupling, as our own script fitted them to its levels and r²SCAN's", "program": "The DFT code and BoltzTraP2 26.3.1", "known_error": "In our tests on five undoped semimetals at 300 K, it had the wrong sign in two, and missed the measured coefficients by 8 to 79 μV/K, while it gave another, Fe₂VAl, a false gap of about 1 eV. In later tests with the DFT code on ScAs and WSi₂, whose bands overlap by over 1 eV, it had the right signs, and missed their small coefficients by up to 7 μV/K. Our only test on a doped crystal whose bands overlap by over 0.1 eV in r²SCAN was Cu₃SbSe₄, which is really a semiconductor, and there it missed measured coefficients by up to 370 μV/K."}, "notes": ["Each mass is that of one parabolic band with as many electrons and the same conductivity or Seebeck coefficient. Those are of the electrons alone, and count the undoped crystal's own among them.", "The values without an axis are for grains of all orientations side by side.", "While one sign of carrier conducts, the coefficient depends on how the relaxation time changes with energy, and not on its length. The second set of values has scattering in proportion to the density of states, which in doped crystals missed measurements by more, nearly always falling short, and sometimes had the wrong sign. Among undoped semimetals it had the measured sign in CoSi, NbP, NbAs, TaAs and ScAs, but on r²SCAN's bands not in Fe₂VAl.", "Doping only moves the Fermi level in the static crystal's bands, which is crude at 10²¹ per cm³. Phonon drag and polarons are left out, and whether the crystal can be so doped or so heated isn't calculated."], "caution": "Some of these results are doubtful; see the notes after them.", "structure": {"cell": {"a": 6.526, "b": 4.087, "c": 7.199}, "sites": [["Mg", "4c", 0.0067, 0.25, 0.1824], ["Pt", "4c", 0.1755, 0.25, 0.5665], ["Si", "4c", 0.2988, 0.25, 0.8819]], "relaxed_in": "r²SCAN", "starting_structure": "a calculated one from the Materials Cloud three-dimensional crystals database, as copied in the data set Massive Atomic Diversity"}, "values": {"seebeck_coefficient_microvolt_per_K": null}, "ground_state": {"method": "r²SCAN", "program": "dft", "energy_above_hull_meV_per_atom": 2, "magnetic_order": "none"}, "notes_on_the_results": {"notes": ["The interpolation misses further points by about 14 meV and puts a band edge 44 meV beyond every calculated level, which is more than our check allows. So the figures are only a guide, and aren't counted as this crystal's values.", "The bands are r²SCAN's, corrected by a fit to HSE06's own levels at 52 k-points. Near the edges the fit misses a point that is left out of it by about 10 meV, on average.", "The bands have an overlap of 2.37 eV, against an overlap of 2.09 eV in r²SCAN with spin–orbit coupling. A narrow gap or an overlap can change much with the method, and these results with it. HSE06 was made self-consistent on a thin k-mesh, which can widen a narrow gap by about 0.05 eV.", "Within 0.3 eV of their bottom, the conduction bands have minima at a point near k = (0.05, 0.32, 0) (2 valleys) and at a point near k = (0.27, 0.36, 0) (4 valleys, 0.15 eV higher). Here k is in the reciprocal axes of the conventional cell. Valleys with a barrier of under 15 meV between them count as one.", "BoltzTraP2 interpolated the bands from 796 k-points that symmetry leaves distinct, and misses further points in and around the overlap by about 14 meV.", "If the real crystal has a gap, even HSE06 may leave it too narrow or closed, since the structure was relaxed without one, which can move the bonds that set it.", "The undoped crystal's own electrons and holes change the coefficient by 10 μV/K or more up to 10²¹ per cm³ at 300 K, up to 10²¹ at 600 K and up to 10²¹ at 900 K, and the second set's often at heavier doping and lower temperature too. Those values hang on the overlap, and on giving electrons and holes the same relaxation time.", "The undoped values hang on the overlap, and the coefficient above all on the assumption that electrons and holes have the same relaxation time. At 300, 600 and 900 K the two sets disagree even in its sign, so the bands alone don't settle it.", "The highest power factor is sought among the dopings of 10¹⁷ to 10²¹ per cm³ that give the coefficient the carriers' own sign, and leave the Fermi level within 0.5 eV of the overlap. At 300, 600 and 900 K it is still rising at one of those limits. At 300, 600 and 900 K its coefficient is under 100 μV/K in size, so the carriers' own conduction of heat would leave a poor thermoelectric."]}, "run_times": {"this_property": ["r²SCAN+SOC single point with band energies, 14 runs (12 atoms, 280 k-points): from 18 s (bands at 10 k-points) to 36 s (bands at 93 k-points) on 16 vCPUs (AMD EPYC), summing to 7.0 min.", "Gaussian-process model of a hybrid's correction to the bands, 4 runs: 1 to 2 s each on 4 vCPUs (Intel Xeon), summing to 5 s.", "HSE06+SOC single point with band energies, 3 runs (12 atoms, 24 k-points, light settings): from 7.0 min (bands at 12 k-points) to 9.7 min (bands at 18 k-points) on 16 vCPUs (AMD EPYC), summing to 24 min.", "BoltzTraP2, band interpolation and Boltzmann transport (12 atoms, 12 bands, 796 irreducible k-points): 22 s on 4 vCPUs (Intel Xeon).", "BoltzTraP2, band interpolation and search for valleys (12 atoms, 12 bands, 796 irreducible k-points): 17 s on 4 vCPUs (Intel Xeon).", "Together these used 8.4 vCPU-hours."]}}